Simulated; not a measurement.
{"formula": "Co6Sn4B", "space_group": "P6_3/mmc", "property": "Bader charges", "method": {"name": "r²SCAN, with Bader's analysis of the density", "program": "our DFT code", "known_error": "In our tests on over 100 crystals, our DFT code's and VASP's mean charges of an element differed by 0.01 e in the median, and by about 0.3 e at most, in perchlorates, where our DFT code's match a calculation with all the electrons."}, "notes": ["Sites are numbered by element in the order of the structure's list, and are given only where an element's atoms differ by 0.05 e or more.", "A Bader charge is not an oxidation state: in a salt it's usually smaller, and in an alloy it also counts how the atoms share the space.", "Our own script averages the atoms' charges, and gives any maximum of the density on a bond between two like atoms of a non-metal or metalloid to those atoms.", "Electrons between the atoms, as in an electride, count as an atom's unless the density has a maximum there.", "The values leave out spin–orbit coupling.", "The remaining notes are on the crystal's structure and ground state.", "r²SCAN puts the magnetic metals Cr, Fe and Co too low in energy beside many of their compounds, so one that has been made can seem unstable, most of all where that element is among its competing phases. r²SCAN puts grey tin, the reference for Sn, about 0.1 eV per atom too far below white tin, the metal (against the real difference in Mehl et al., arXiv:2010.07168). So a metal's formation energy can be about 0.1 eV too high for each Sn atom, as our fit to measured intermetallics also finds, with a wide scatter. That changes its energy above the hull only where elemental Sn is a competing phase."], "caution": "The crystal's structure or ground state is in some doubt; see the notes after the results.", "values": {"mean_charges_e": {"Co": -0.2, "Sn": 0.39, "B": -0.35}, "charges_of_unlike_sites_e": {"Sn1": 0.38, "Sn2": 0.27, "Sn3": 0.45}, "mean_basin_volumes_Å3": {"Co": 12.1, "Sn": 19.6, "B": 7.0}}, "structure": {"cell": {"a": 5.27, "c": 13.141}, "sites": [["Co", "12k", 0.1683, 0.3366, 0.0897], ["Sn", "2b", 0, 0, 0.25], ["Sn", "2c", "1/3", "2/3", 0.25], ["Sn", "4f", "1/3", "2/3", 0.579], ["B", "2a", 0, 0, 0]], "relaxed_in": "r²SCAN", "starting_structure": "a guess, made by putting other elements into another crystal's structure, and relaxing or resizing it with learned potentials"}, "ground_state": {"method": "r²SCAN", "program": "our DFT code", "energy_above_hull_meV_per_atom": 71, "magnetic_order": "antiferromagnetic"}, "notes_on_the_results": {"notes": ["The remaining notes are on the crystal's structure and ground state.", "DFT often gives a metal weak moments that the real one lacks, so this one's may not be real."]}, "run_times": {"this_property": ["Our DFT code, r²SCAN single point with Bader charges (44 atoms, 200 k-points, spin-polarised): 8.3 min on 16 vCPUs (AMD EPYC)."]}}